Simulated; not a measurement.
{"material": "A free film of polar orthorhombic (Pca2₁) ZrO2 with (101) faces, 8 layers of cations thick, in a 1×2 cell, at its crystal's own lattice, with 3 × (F⁻ added on the polarisation's positive face and O replaced by F on its negative one) in the cell", "series": ["A free film of polar orthorhombic (Pca2₁) ZrO2 with (101) faces, 8 layers of cations thick, in a 1×2 cell, at its crystal's own lattice. What changes is what cancels the polarisation's bound charge.", "A free film of a compound in the phase polar orthorhombic (Pca2₁) with (101) faces, 8 layers of cations thick, in a 1×2 cell, at its crystal's own lattice, with 3 × (F⁻ added on the polarisation's positive face and O replaced by F on its negative one) in the cell. What changes is the compound.", "A free film of polar orthorhombic (Pca2₁) ZrO2 with (101) faces, 8 layers of cations thick, in a 1×2 cell, at its crystal's own lattice, with n × (F⁻ added on the polarisation's positive face and O replaced by F on its negative one) in the cell. What changes is the number n."], "method": "Plane-wave PAW DFT in VASP 6.6.1, with static nuclei and a 600 eV cutoff, on a neutral periodic film of Zr32O61F6 with 14 Å of vacuum and a dipole correction. It was cut from the crystal's r²SCAN+rVV10 structure (indexed on a cell of 5.273, 5.062 and 5.085 Å at 90.0°, 90.0° and 90.0°), with a face of 5.062 × 14.651 Å at 90.0°. Energies are on a 2×1 k-mesh that is shifted off Γ. Levels are on a 2×1 one with Γ, which can miss a band's edge, and so are HSE06's energies, as differences from r²SCAN+rVV10's. One-shot HSE06 is HSE06's energy and levels on r²SCAN+rVV10's orbitals, without self-consistency. There is no vibrational energy, substrate or electrode. The learned potential PET-MAD, with an electrostatic term of ours, relaxed 1084 arrangements of a face on 1 cut of the crystal, with the inside held, and then 48 whole films. It also relaxed 9 starts made from the forms that like films take at another thickness or strain, in a smaller cell or in a like compound. This film comes from such a start. With steps from PET-MAD, r²SCAN+rVV10 relaxed 8 structures, and this is the lowest that keeps the phase. The others ended +0.03, +0.03, +0.04, +0.05, +0.21, +0.21 and +0.21 eV from it. No larger cell was searched, and no other phase unless this film or a like one fell into it. Its cations were cut only as they can be in the face's smallest cell. Every atom was free, with no symmetry. The other functionals' values are single points on that structure and on its crystal's. By our own marks, a film keeps its phase if at most a twentieth of its middle layers' bonds break, as few are new, and as vectors they lie within 0.35 Å of the crystal's on average. A bond that moves by over 1.2 Å counts as broken.", "known_errors": ["We have no measured energy for this sort of ending.", "The crystals' ionisation energies in HSE06, one-shot or self-consistent, against 9 from photoemission on oxides and GaN: 7% off on average (our mark is 10%), and 3 are too large in size; the changes between them are 71% off (mark 50%), and 24 of 27 go the right way. This missed our marks.", "A search with twice the effort, from another seed, found a lower form, by over 0.02 J/m², in 3 of 34 films with an ending or moved ions that keep their phase. The largest gain was 0.09 J/m², or 8% of their mean surface energy.", "The records give the forms so found, but a film with no such start may have missed as much.", "In PBEsol, Quantum ESPRESSO's energies for each area differ from VASP's by 1.1% on average, in 82 of our bare films.", "On average over the 319 of our bare ZrO2 films that had both, one-shot HSE06 differs from self-consistent HSE06 by 0.2% in the energy for each area, +0.05 eV (+0.6%) in the ionisation energy and +0.12 eV (+2.4%) in the gap."], "doubts": ["Some of these results are doubtful; see the notes after them."], "thickness_at_the_crystal's_density_nm": 1.46, "r²SCAN+rVV10_phase": "Of the 162 bonds that its middle has as cut, it has broken 2, and it has made 1 new. As vectors they lie 0.22 Å from the crystal's. The coordination there is 6.7. So it keeps its phase.", "energies": {"about": "The film's energy over that of its crystal and the gases, for the area of its two faces, so it's their mean. The cell takes up 6 HF and gives off 3 H2O, as free molecules at 0 K.", "excess_energy_J_per_m2": {"r²SCAN+rVV10": 0.981, "r²SCAN": 0.772, "PBEsol": 0.748, "LDA": 0.922, "one-shot HSE06": 0.734, "spread_as_percent_of_the_main_value": 25}, "the_compound's_usual_phase": "monoclinic (P2₁/c)", "the_film's_energy_over_that_phase's_crystal_and_the_gases_meV_per_cation": {"r²SCAN+rVV10": 318.4, "r²SCAN": 273.2, "PBEsol": 268.7, "LDA": 306.7, "one-shot HSE06": 274.7}, "its_own_crystal's_part_of_that_meV_per_cation": {"r²SCAN+rVV10": 34.8, "r²SCAN": 50.0, "PBEsol": 52.3, "LDA": 40.1, "one-shot HSE06": 62.4}, "energy_of_the_change_from_the_bare_film_eV": {"for": "each pair of charges", "r²SCAN+rVV10": -3.587, "r²SCAN": -3.485, "PBEsol": -3.196, "LDA": -3.398, "one-shot HSE06": -3.229, "methods_agree_on_the_sign": "yes"}}, "r²SCAN+rVV10_stress": {"about": "The film's stress beyond its crystal's, as the mean of its two faces. It's positive where a face would shrink, and x is along the cell's first axis.", "excess_stress_N_per_m": {"xx": 1.07, "yy": 3.45, "xy": -0.92}}, "r²SCAN+rVV10_polarisation": {"the_crystal's_bound_charge_by_formal_charges": "1.82 e on each face of the cell (39 μC/cm²), positive on the bottom", "opposite_charge_of_the_moved_ions_e": 3, "cations'_mean_shift_against_the_anions_along_x_y_and_the_normal_A": {"in_the_crystal": [0.0, -0.201, -0.208], "in_the_film's_middle": [-0.002, -0.275, -0.317]}, "about_that_shift": "The film's is the crystal's, plus the mean change in each middle cation's offset from the centre of the 8 anions that are its nearest in the unstrained crystal.", "that_shift_in_the_middle_along_the_crystal's_as_percent_of_it": 145}, "levels_eV": {"the_top's_vacuum_over_the_bottom's": {"r²SCAN+rVV10": -0.14, "r²SCAN": -0.15, "PBEsol": -0.12, "LDA": -0.11}, "about_the_edges": "Against the vacuum beside each face. The film's own edges are its last filled and first empty levels, wherever in the film they lie. The crystal's edges are those of the bulk, placed by the mean potential at the middle layers' cations, so they leave out surface states and confinement.", "the_film's_own_edges": {"r²SCAN+rVV10": {"top": {"ionisation_energy": 7.17, "electron_affinity": 3.35}, "bottom": {"ionisation_energy": 7.31, "electron_affinity": 3.49}, "gap": 3.82}, "one-shot HSE06": {"top": {"ionisation_energy": 7.9, "electron_affinity": 2.91}, "bottom": {"ionisation_energy": 8.05, "electron_affinity": 3.05}, "gap": 4.99}}, "the_crystal's_edges": {"r²SCAN+rVV10": {"top": {"ionisation_energy": 7.33, "electron_affinity": 2.95}, "bottom": {"ionisation_energy": 7.48, "electron_affinity": 3.09}, "gap": 4.38}, "one-shot HSE06": {"top": {"ionisation_energy": 8.08, "electron_affinity": 2.48}, "bottom": {"ionisation_energy": 8.22, "electron_affinity": 2.62}, "gap": 5.6}}, "change_in_the_crystal's_ionisation_energy_from_the_bare_film_as_the_faces'_mean": {"r²SCAN+rVV10": 0.62, "one-shot HSE06": 0.62, "methods_agree_on_the_sign": "yes"}}, "r²SCAN+rVV10_structure": {"about": "Coordinations are Hoppe's effective ones, with their weighted bond lengths. An anion's charge is Bader's, with its hydrogens'. A face's anions are those down to 1.2 Å under its outer layer of cations.", "space_group_within_0.05_A": "P1", "its_cut_leaves_two_like_faces": false, "the_crystal": {"coordination": 6.8, "bond_A": 2.148, "bader_charge_e": 2.68, "anions": ["8 O on 3 cations at 2.12 Å, -1.33 e", "8 O on 4 cations at 2.19 Å, -1.35 e"]}, "layers_of_cations_from_the_top": {"coordination": [4.9, 6.6, 6.6, 6.7, 6.8, 6.8, 6.6, 5.0], "bond_A": [2.04, 2.145, 2.147, 2.148, 2.168, 2.164, 2.158, 2.057], "bader_charge_e": [2.64, 2.68, 2.67, 2.68, 2.68, 2.68, 2.67, 2.64]}, "spacings_between_them_A": [1.705, 1.9, 1.774, 1.853, 1.76, 1.881, 1.65], "their_changes_from_the_crystal's_percent": [-6.8, 3.8, -3.1, 1.2, -3.8, 2.8, -9.9], "each_face's_anions_and_any_foreign_ones_inside": {"top": ["2 F on 1 cation at 1.92 Å, -0.71 e", "1 F on 2 cations at 2.19 Å, -0.80 e", "7 O on 3 cations at 2.14 Å, -1.32 e"], "bottom": ["1 F on 1 cation at 1.93 Å, -0.71 e", "2 F on 2 cations at 2.24 Å, -0.78 e", "1 O on 2 cations at 2.01 Å, -1.26 e", "5 O on 3 cations at 2.16 Å, -1.32 e"]}, "cell_A": [[5.062, 0.0, 0.0], [0.0, 14.651, 0.0], [0.0, 0.0, 30.7]], "fractional_positions": {"F": "0.8209 0.6130 0.7726; 0.8177 0.1116 0.7719; 0.0734 0.8014 0.7108; 0.8909 0.5783 0.2858; 0.9036 0.0671 0.2793; 0.1932 0.2791 0.2274", "O": "0.4975 0.2470 0.7129; 0.5510 0.4942 0.7097; 0.5655 0.7457 0.7088; 0.5713 0.9986 0.7080; 0.9878 0.2663 0.7065; 0.0893 0.6109 0.6841; 0.0820 0.1029 0.6792; 0.9479 0.4189 0.6533; 0.4552 0.8674 0.6503; 0.4533 0.3639 0.6503; 0.9510 0.9212 0.6498; 0.5382 0.1282 0.6479; 0.5360 0.6225 0.6474; 0.9282 0.7431 0.6232; 0.9281 0.2414 0.6174; 0.0877 0.5584 0.5952; 0.5528 0.4917 0.5931; 0.5638 0.9944 0.5925; 0.0915 0.0579 0.5913; 0.4663 0.7501 0.5898; 0.4665 0.2507 0.5880; 0.0937 0.3741 0.5628; 0.0916 0.8747 0.5618; 0.9223 0.6960 0.5346; 0.4597 0.6228 0.5329; 0.4624 0.1231 0.5318; 0.9246 0.1903 0.5301; 0.5518 0.8802 0.5300; 0.5580 0.3771 0.5286; 0.9062 0.5128 0.5120; 0.9197 0.0074 0.5035; 0.0957 0.3328 0.4760; 0.1004 0.8296 0.4752; 0.5586 0.7531 0.4735; 0.4408 0.5066 0.4714; 0.5371 0.2520 0.4706; 0.4546 0.0110 0.4696; 0.1085 0.6459 0.4517; 0.0888 0.1405 0.4433; 0.8871 0.4932 0.4280; 0.9114 0.9634 0.4165; 0.4598 0.8884 0.4142; 0.5494 0.6411 0.4100; 0.4448 0.3925 0.4097; 0.5578 0.1353 0.4072; 0.8911 0.3032 0.4001; 0.9026 0.7788 0.3959; 0.0940 0.6193 0.3614; 0.0837 0.1017 0.3567; 0.4470 0.7766 0.3544; 0.4345 0.2646 0.3531; 0.5454 0.5240 0.3512; 0.5550 0.0112 0.3466; 0.0537 0.4460 0.3458; 0.1123 0.9197 0.3385; 0.8889 0.2689 0.3125; 0.8629 0.7744 0.3084; 0.4439 0.4005 0.2922; 0.4069 0.6584 0.2918; 0.4355 0.1466 0.2900; 0.3606 0.9022 0.2665", "Zr": "0.7510 0.1374 0.7116; 0.7352 0.6196 0.7116; 0.7110 0.3641 0.7005; 0.7267 0.8760 0.6984; 0.2536 0.2330 0.6552; 0.2810 0.7341 0.6530; 0.2817 0.5013 0.6467; 0.2910 0.0053 0.6450; 0.7473 0.8622 0.5918; 0.7395 0.3619 0.5913; 0.7413 0.6283 0.5848; 0.7386 0.1312 0.5845; 0.2728 0.4917 0.5345; 0.2726 0.9936 0.5335; 0.2750 0.2599 0.5268; 0.2774 0.7585 0.5265; 0.7413 0.6168 0.4741; 0.7330 0.1223 0.4729; 0.7393 0.8902 0.4682; 0.7345 0.3898 0.4646; 0.2751 0.7546 0.4191; 0.2570 0.2581 0.4163; 0.2527 0.5270 0.4092; 0.2699 0.0228 0.4059; 0.7548 0.8830 0.3621; 0.7023 0.3842 0.3533; 0.7211 0.6596 0.3464; 0.7136 0.1511 0.3437; 0.2548 0.5279 0.3051; 0.2454 0.7903 0.2984; 0.2594 0.0186 0.2978; 0.2566 0.2747 0.2892"}}, "notes_on_the_results": {"doubts": ["By formal charges, the crystal's polarisation and any moved ions leave over 11 μC/cm² on each face. So its energy and stress include those of the field and the changed polarisation throughout it, and aren't its faces' own.", "The bare film that its change counts from is only metastable, 0.24 J/m² over one that has left the phase, in r²SCAN+rVV10."]}, "run_times": ["a crystal's r²SCAN+rVV10 relaxation in VASP, with steps from PET-MAD, 10 runs (12 to 24 atoms): 274 to 1,537 s each on 16 vCPUs (AMD EPYC, Intel Xeon).", "a search of the faces with the learned potential PET-MAD, 5 runs (48 to 99 atoms): 233 to 697 s each on 16 vCPUs (Intel Xeon).", "a film's r²SCAN+rVV10 relaxation in VASP, with steps from PET-MAD, 10 runs (99 atoms): 973 to 2,349 s each on 32 vCPUs (AMD EPYC, Intel Xeon).", "relaxations with the learned potential PET-MAD, 7 runs (48 to 99 atoms): 41 to 209 s each on 8 vCPUs (AMD EPYC, Intel Xeon).", "a film's single points in VASP, in r²SCAN+rVV10, r²SCAN, PBEsol and the LDA, with Bader's charges by critic2 (99 atoms): 3,031 s on 32 vCPUs (AMD EPYC).", "a film's one-shot HSE06 single point in VASP, after one in r²SCAN+rVV10 (99 atoms): 1,630 s on 32 vCPUs (Intel Xeon).", "a crystal's single points in VASP, in r²SCAN+rVV10, r²SCAN, PBEsol and the LDA, with Bader's charges by critic2, 3 runs (12 to 24 atoms): 179 to 388 s each on 16 vCPUs (AMD EPYC).", "a crystal's one-shot HSE06 single point in VASP, after one in r²SCAN+rVV10 (24 atoms): 204 s on 16 vCPUs (AMD EPYC).", "a crystal's one-shot HSE06 single point in VASP, after one in r²SCAN+rVV10, 3 runs (12 atoms): 143 to 197 s each on 8 vCPUs (AMD EPYC, Intel Xeon).", "a film's r²SCAN+rVV10 relaxation in VASP, with steps from PET-MAD, 9 runs (48 atoms): 327 to 2,246 s each on 16 vCPUs (AMD EPYC, Intel Xeon).", "a film's single points in VASP, in r²SCAN+rVV10, r²SCAN, PBEsol and the LDA, with Bader's charges by critic2 (48 atoms): 730 s on 16 vCPUs (AMD EPYC).", "a film's one-shot HSE06 single point in VASP, after one in r²SCAN+rVV10 (48 atoms): 880 s on 16 vCPUs (AMD EPYC).", "a film's HSE06 single point in VASP, after one in r²SCAN+rVV10 (48 atoms): 4,817 s on 32 vCPUs (Intel Xeon).", "a crystal's single points in VASP, in r²SCAN+rVV10, r²SCAN, PBEsol and the LDA, with Bader's charges by critic2 (12 atoms): 180 s on 8 vCPUs (AMD EPYC).", "a crystal's HSE06 single point in VASP, after one in r²SCAN+rVV10 (12 atoms): 1,358 s on 32 vCPUs (AMD EPYC).", "a crystal's r²SCAN+rVV10 relaxation in VASP, with steps from PET-MAD, 2 runs (12 atoms): 330 to 446 s each on 8 vCPUs (Intel Xeon).", "a molecule's r²SCAN+rVV10 relaxation in VASP, and its single points in the other functionals, 2 runs (2 to 3 atoms): 457 to 496 s each on 16 vCPUs (AMD EPYC)."]}